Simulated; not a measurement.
{"title": "Selective deposition: a molecule's loss from a full layer of BuPO₃H₂ [butylphosphonic acid] on bare cubic TaN(100), distorted, by H₂O [water]", "notation": "A star marks what is bound to the surface. Where an atom or a bond is called the face's, it may be the layer's.", "scope": "Only a few sorts of loss were searched, and “the by-product” is whatever leaves the layer. The co-reactant has to react within the layer. Any that splits elsewhere on the metal and diffuses in is left out. No other isomer of what leaves was searched.", "series": [{"series": "Selective deposition: a molecule's loss from a layer of BuPO₃H₂ [butylphosphonic acid] on each surface, by H₂O [water]", "what_changes": "the surface"}, {"series": "Selective deposition: a molecule's loss from a layer of each inhibitor on bare cubic TaN(100), distorted, by H₂O [water]", "what_changes": "the inhibitor"}, {"series": "Selective deposition: a molecule's loss from a layer of BuPO₃H₂ [butylphosphonic acid] on bare cubic TaN(100), distorted, by each co-reactant", "what_changes": "the co-reactant"}], "method": {"slab": "The slab was cut from the bulk crystal, with 3 atomic layers. The lowest is held at the bulk's places. The best arrangements from annealing with the learned potential PET-MAD-S were at most 0.01 eV lower in DFT. It carries a layer of PC₄H₁₀O₃ from BuPO₃H₂, held by O–Ta bonds (BuPO₃H₂ → PC₄H₁₀O₃* + ½ H₂), with 8 in the cell, or 5.2 per nm². Learned potentials proposed that packing, and it's full by our own criterion. For each sort of loss up to three molecules were tried, from the half that the potential finds better held (or the nearest pairs, for a disulfide), and the easiest is given. A weaker one may go sooner, and the last ones later. For this record DFT relaxed all but the 32 held atoms of the slab's 240 (Ta₄₈P₈C₃₂H₈₀N₄₈O₂₄), in a periodic cell of 12.41 by 12.41 Å at 90° (1.54 nm²) that is 30 Å high.", "dft": "Plane-wave PAW DFT, with a cutoff of 540 eV (around which the plane waves fade out), a 3×3 mesh of k-points centred on Γ, Gaussian smearing of 0.2 eV and a dipole correction. Each gas is one molecule in a box, at the same cutoff. Structures were converged on r²SCAN+rVV10's own forces, to 0.03 eV/Å unless a doubt says otherwise, by our optimiser, in which a learned potential only chooses the next point. Each energy is then a single point with a search for lower electronic states, magnetic ones included. The values in optB88-vdW, rev-vdW-DF2 and RPBE are such single points on r²SCAN+rVV10's structures, and not those methods' own minima or saddles. RPBE has no dispersion term, so can put a state that dispersion binds, as it does a large adsorbed molecule, far too high.", "search_for_poses": "The bound state is the lowest unreacted one that the searches for reactions met, so only places near the reacting sites were tried.", "search_for_reactions": "The sorts of reaction were chosen by rule, from the molecule's groups and the face's sites. Each was searched with the potential PET-MAD (PET-MAD-S 1.6, learned from r²SCAN without spin), with D3(BJ) added, from many docked starts at a few sites of each kind, by climbing from half-made bonds and by driving them. It would flatten this face, so its forces on the face's atoms were shifted to vanish at DFT's structure. DFT followed the likeliest paths of the likeliest sorts, going by their tops and by how firmly their products are held. A product is its own path's, and a lower one may lie at another site. A saddle has a negative curvature in DFT, and was followed down on both sides. No barrier was searched for between the gas, the bound state and a path's own start. A lower path, or another reaction altogether, may exist.", "warnings": "The optimiser's points go through the program's interface for dynamics, which can warn of a trajectory's energy whenever the search jumps to an unrelated structure. A real change of electronic state at a given structure shows against its single point, and is then listed as a doubt.", "states": "All of these are r²SCAN+rVV10's, unless a key names another method. An atom's number is its place in the cell, and a bonded neighbour is any atom within about 1.3 times the sum of the covalent radii, which at a saddle can be a mere contact. Energies count from the surface before the step, with any arriving gas far away. An imaginary wavenumber is from DFT's curvature along a direction that the optimiser's model gave, so its size is a lower limit. Atoms' moments are Hirshfeld's. Where a molecule has no bound empty level, its LUMO is a state of its box. The dipole is the whole cell's, and is positive where its positive end is on top. Lists of vibrations hold the other atoms still, and so can give a smaller imaginary one. Positions are those of the molecule and the atoms that hold it, with the vacuum along +z."}, "known_errors": ["This method's transition states missed our check against measurements: r²SCAN+rVV10 put 18 of 19, mostly of small molecules on silicon and metals, lower against the gas than experiments do, and was off by 0.38 eV on average (76% of their mean size, or 3.7 decades in a rate at 250 °C), and rev-vdW-DF2 by 0.30 eV (59%). A second check judged r²SCAN+rVV10's mean errors by pass marks that we fixed beforehand. Its measurements are mostly of small molecules, and its desorptions mostly of weakly bound ones, near 200 K. The 55 free-energy barriers to desorption from metals were 22% off, mostly too high, which passes, but is no better than guessing one value for all (rev-vdW-DF2 was 30% off, mostly too low, and misses). Without Au and Ag r²SCAN+rVV10's error is 32%, which would miss. The 31 on bare oxides and graphite were 18% off, which passes (rev-vdW-DF2 was 29% off, and misses). The 20 prefactors of desorption were 1.5 decades off, mostly too high, which only just passes, but is no better than guessing one value for all. The 16 free-energy barriers to a first reaction on metals were 26% off, mostly too low, which misses (rev-vdW-DF2 was 26% off, mostly too low, and misses). The 14 free-energy barriers to a layer's decomposition on metals were 51% off, mostly too high, which misses, and is no better than guessing one value for all (rev-vdW-DF2 was 50% off, and misses). The worst was four times too high, in a perfect layer that left its fragments no free site, and 3 more layers gave no value. The 10 chances that a precursor reacts at a collision were 4.2 decades off, too high in 8, which misses, and is no better than guessing one value for all (rev-vdW-DF2 was 4.0 decades off, too high in 8, and misses). About half of those references are our estimates from the dose that saturates a face, whereas the calculation is for its best site. The 12 chances that H₂ or CH₄ reacts at a collision with a metal were 1.6 decades off, too high in 12, which passes (rev-vdW-DF2 was 1.0 decades off, too high in 10, and passes). The 43 full layers' densities were 27% off, which misses. On metals the outcome was right for 42 of 43 molecules that react on heating, and 18 of 27 that leave whole, which misses. Another 5 of its slowest cases hadn't ended. No rate was checked for a precursor of Mo, Ru or Hf, on a native oxide, or for any precursor on a layer.", "Outside the rates, energies are electronic ones, extrapolated to no smearing, with no zero-point, thermal or entropy terms and no spin–orbit coupling. They hold for this slab and coverage, and the slab's size wasn't varied for this case.", "The layer is one small, perfect patch, and its neighbours' rearranging adds noise to every energy. A molecule beside a gap, a step or an earlier loss may go much sooner. One that has made further bonds to the face or to its neighbours, which this layer leaves out, may go much later.", "These are calculated steps on ideal slabs, and no forecast of whether or where a film grows, even where the methods agree. A rule that we built on such steps called 22 of 50 published cases of selective deposition rightly (44%), where always saying “no selectivity” gets 25.", "The TaN(100) slab isn't in its lowest form. The values here count from the slab as it was prepared, unless they say otherwise. We didn't test whether a state has taken a lower form.", "Our TaN(100) has only three planes, which may be too few. "], "doubts": ["Real cubic TaN has vacancies. This perfect, thin slab distorts, which lifts one top N in four and lowers the energy by about 0.17 eV for each top Ta. That pattern is this cell's, not a measured one, and an adsorbate can change it.", "Some of these results are doubtful; see the notes after them."], "binding": {"reference": "The binding counts from another form of the surface, 0.03 eV below the prepared one in r²SCAN+rVV10, which was met in this search, so that the surface's own rearrangement isn't taken for binding. “The surface alone” below is that form, whose levels and dipole can differ from the prepared one's.", "value": {"quantity": "adsorption energy, which is negative where it binds. With its sign turned it's the barrier to desorption, if none lies in the way of adsorption", "eV": {"r²SCAN+rVV10": -0.15, "optB88-vdW": -0.14, "rev-vdW-DF2": -0.1, "RPBE": 0.11}, "agreement": "The slab's 3 methods with dispersion agree on the sign, and span 0.05 eV, or 33% of r²SCAN+rVV10's value. RPBE, without dispersion, has the opposite sign to r²SCAN+rVV10."}, "held_by": "no bond or hydrogen bond, going by distances", "shortest_distances_Å": {"its H to the face's C": 2.63}, "states": {"the surface alone": {"bonded_neighbours_Å": {"C97": "H107 1.09, H106 1.09, H105 1.09, C98 1.52", "H217": "C206 1.10"}, "bader_charges_e": {"C97": 0.04, "H217": -0.03}, "work_function_eV": 2.46, "dipole_e_Å": 0.79}, "the free molecule": {"bonded_neighbours_Å": {"O241": "H242 0.96, H243 0.96", "H243": "O241 0.96"}, "bader_charges_e": {"O241": -1.13, "H243": 0.57}, "homo_lumo_gap_eV": {"r²SCAN+rVV10": 7.22}}, "the bound molecule": {"bonded_neighbours_Å": {"C97": "H106 1.09, H107 1.09, H105 1.09, C98 1.52", "H217": "C206 1.10", "O241": "H242 0.96, H243 0.96", "H243": "O241 0.96"}, "bader_charges_e": {"C97": 0.03, "H217": -0.03, "O241": -1.14, "H243": 0.57, "sum over the atoms from the gas": 0.0}, "work_function_eV": 2.46, "dipole_e_Å": 0.79}}, "vibrations": {"method": "r²SCAN+rVV10, harmonic, with imaginary wavenumbers written as negative", "moving_atoms": "H2O", "zero_point_energy_less_the_reactants_eV": 0.03, "wavenumbers_per_cm": [3891, 3790, 1630, 178, 128, 84, 68, 52, -12]}, "positions_Å": "C97 2.87 8.40 18.45; C98 3.34 8.91 17.10; H105 1.78 8.28 18.47; H106 3.31 7.43 18.69; H107 3.12 9.10 19.26; C206 6.98 10.24 17.10; H217 6.78 9.22 17.47; O241 5.96 8.62 19.92; H242 5.43 8.14 20.56; H243 5.36 8.77 19.19"}, "reactions": [{"sort": "the group's replacement by the co-reactant", "equation": "C₄H₁₀O₃P* + H₂O → BuPO₃H₂ + OH*", "reacting_bonds": {"where_the_path's_search_began": "at a Ta atom bonded to five N and one O, for the first molecule that was tried", "bonds_to_form": ["H242–O120"], "bonds_to_break": ["O241–H242"], "pairs_that_the_search_drew_together": ["O241–Ta79"], "bonds_free_to_break_or_stay": ["O120–Ta79", "O121–Ta75"]}, "outcome": "One saddle was found on the path.", "doubts": ["Some of these results are doubtful; see the notes after them."], "reference": "Its energies count from another form of the surface, 0.03 eV below the prepared one in r²SCAN+rVV10.", "values": [{"quantity": "barrier, from the bound molecule to the highest saddle", "eV": {"r²SCAN+rVV10": 0.29, "optB88-vdW": 0.41, "rev-vdW-DF2": 0.44, "RPBE": 1.15}, "agreement": "The slab's 3 methods with dispersion span 0.15 eV, or 52% of r²SCAN+rVV10's value."}, {"quantity": "energy of the highest saddle, from the reactants apart", "eV": {"r²SCAN+rVV10": 0.14, "optB88-vdW": 0.27, "rev-vdW-DF2": 0.34, "RPBE": 1.26}, "agreement": "The slab's 3 methods with dispersion agree on the sign, and span 0.20 eV, or 143% of r²SCAN+rVV10's value. RPBE, without dispersion, has the same sign as r²SCAN+rVV10."}, {"quantity": "energy of the path's end, from the reactants apart", "eV": {"r²SCAN+rVV10": -0.06, "optB88-vdW": 0.07, "rev-vdW-DF2": 0.14, "RPBE": 1.04}, "agreement": "The slab's 3 methods with dispersion disagree on the sign, and span 0.20 eV, about a value near zero. RPBE, without dispersion, has the opposite sign to r²SCAN+rVV10."}, {"quantity": "reaction energy with the by-product in the gas, from the reactants apart", "eV": {"r²SCAN+rVV10": 2.6, "optB88-vdW": 2.73, "rev-vdW-DF2": 2.45, "RPBE": 0.38}, "agreement": "The slab's 3 methods with dispersion agree on the sign, and span 0.28 eV, or 11% of r²SCAN+rVV10's value. RPBE, without dispersion, has the same sign as r²SCAN+rVV10."}], "notes": ["In optB88-vdW the atoms' moments differ much from r²SCAN+rVV10's in the surface after the step.", "In rev-vdW-DF2 the atoms' moments differ much from r²SCAN+rVV10's in the surface after the step."], "states": [{"state": "the path's start", "is": "a minimum", "energy_eV": 0.01, "lengths_Å": {"H242–O120": 1.41, "O241–H242": 1.05, "O241–Ta79": 2.12, "O120–Ta79": 3.96, "O121–Ta75": 2.19}}, {"state": "the saddle", "is": "a saddle", "energy_eV": 0.14, "lengths_Å": {"H242–O120": 1.01, "O241–H242": 1.62, "O241–Ta79": 2.05, "O120–Ta79": 3.97, "O121–Ta75": 2.21}, "angles_deg": {"O241–H242–O120": 144, "Ta79–O120–H242": 27}, "imaginary_wavenumber_per_cm": 122, "bonded_neighbours_Å": {"Ta75": "N90 2.13, N91 2.16, N59 2.24, N87 2.24, N86 2.26, O121 2.21", "Ta79": "O241 2.05, N90 2.16, N94 2.19, N63 2.23, N95 2.24, N91 2.24", "O120": "H242 1.01, P119 1.56", "O121": "P119 1.53, Ta75 2.21", "O241": "H243 0.97, Ta79 2.05", "H242": "O120 1.01"}, "bader_charges_e": {"Ta75": 2.11, "Ta79": 2.16, "O120": -1.46, "O121": -1.52, "O241": -1.28, "H242": 0.66}, "work_function_eV": 2.37, "dipole_e_Å": 0.87}, {"state": "the path's end", "is": "a minimum", "energy_eV": -0.06, "lengths_Å": {"H242–O120": 0.98, "O241–H242": 2.47, "O241–Ta79": 2.11, "O120–Ta79": 4.25, "O121–Ta75": 2.19}, "bonded_neighbours_Å": {"Ta75": "N90 2.13, N91 2.17, N87 2.24, N86 2.26, N59 2.27, O121 2.19", "Ta79": "O241 2.11, N90 2.17, N94 2.19, N63 2.20, N91 2.23, N95 2.23", "O120": "H242 0.98, P119 1.58", "O121": "P119 1.56, Ta75 2.19", "O241": "H243 0.98, H132 1.05, Ta79 2.11", "H242": "O120 0.98"}, "bader_charges_e": {"Ta75": 2.13, "Ta79": 2.1, "O120": -1.45, "O121": -1.51, "O241": -1.3, "H242": 0.66}, "work_function_eV": 2.56, "dipole_e_Å": 0.71, "other_bonds_since_the_reactants": "H132–O241 formed, and O122–H132 parted"}, {"state": "the surface after the step", "is": "a minimum", "lengths_Å": {"O241–Ta79": 1.96}, "bonded_neighbours_Å": {"Ta75": "N59 2.10, N90 2.13, N91 2.18, N87 2.21, N86 2.21", "Ta79": "O241 1.96, N90 2.12, N94 2.17, N91 2.22, N95 2.28, N63 2.33", "O241": "H243 0.97, Ta79 1.96"}, "bader_charges_e": {"Ta75": 1.92, "Ta79": 2.31, "O241": -1.19}, "moments_muB": {"cell": 0.3, "Ta75": 0.08, "Ta79": 0.0, "O241": 0.0}, "work_function_eV": 2.58, "dipole_e_Å": 0.72}, {"state": "the leaving gas", "is": "a molecule of PC₄H₁₁O₃", "lengths_Å": {"H242–O120": 0.96}, "bonded_neighbours_Å": {"O120": "H242 0.96, P119 1.60", "O121": "P119 1.47", "H242": "O120 0.96"}, "bader_charges_e": {"O120": -1.4, "O121": -1.54, "H242": 0.61}, "homo_lumo_gap_eV": {"r²SCAN+rVV10": 6.81}}], "vibrations_at_its_top": {"method": "r²SCAN+rVV10, harmonic, with imaginary wavenumbers written as negative", "moving_atoms": "C4H13O6P", "zero_point_energy_less_the_reactants_eV": 0.07, "wavenumbers_per_cm": [3554, 3240, 3209, 3189, 3091, 3087, 3073, 3062, 3028, 3020, 3014, 2990, 2872, 1496, 1488, 1482, 1469, 1427, 1396, 1376, 1334, 1328, 1309, 1267, 1245, 1229, 1175, 1144, 1111, 1082, 1068, 1051, 1030, 1005, 995, 935, 906, 899, 861, 827, 809, 772, 761, 725, 688, 675, 630, 510, 471, 448, 441, 428, 412, 377, 348, 332, 319, 307, 290, 254, 246, 213, 199, 176, 160, 137, 130, 124, 108, 70, 59, -125]}, "positions_Å": {"the saddle": "N59 10.87 11.03 8.13; N63 13.96 10.64 8.07; Ta75 10.99 10.79 10.35; Ta79 13.94 10.84 10.29; N86 9.30 9.28 10.33; N87 9.38 12.35 10.40; N90 12.48 9.29 10.63; N91 12.38 12.44 10.48; N94 15.54 9.34 10.28; N95 15.51 12.44 10.30; C115 11.21 12.36 18.93; C116 10.64 11.56 17.77; C117 11.45 11.70 16.48; C118 10.89 10.79 15.39; P119 11.76 10.87 13.82; O120 12.69 9.62 13.86; O121 10.90 10.87 12.56; O122 12.61 12.19 13.91; H123 12.20 12.00 19.20; H124 11.30 13.42 18.67; H125 10.58 12.29 19.81; H126 9.61 11.87 17.57; H127 10.59 10.50 18.04; H128 11.44 12.75 16.15; H129 12.50 11.46 16.68; H130 10.97 9.75 15.70; H131 9.84 11.00 15.25; H132 13.31 12.15 13.20; O241 14.20 10.91 12.32; H242 13.41 9.78 13.16; H243 15.16 10.96 12.48", "the surface after the step": "N59 10.86 11.05 8.10; N63 13.98 10.65 8.10; Ta75 10.94 10.77 10.18; Ta79 13.89 10.80 10.43; N86 9.32 9.28 10.33; N87 9.39 12.33 10.39; N90 12.42 9.29 10.62; N91 12.35 12.41 10.44; N94 15.51 9.36 10.31; N95 15.49 12.42 10.31; O241 13.93 10.99 12.37; H243 13.93 11.92 12.67"}, "notes_on_the_results": {"doubts": ["By the path's end, H132–O241 formed, and O122–H132 parted too. The energies include that.", "The single point of the surface after the step has a force of 0.23 eV/Å, where the run that made its structure had 0.02. That run had no spin, and the single point has moments."]}}], "rates": {"about": "Rates are by transition-state theory, from each named method's energies on r²SCAN+rVV10's structures, with a value for each temperature. The spread is the range of the methods' logarithms. rev-vdW-DF2 and optB88-vdW are close kin, so their agreement shows little. Gases are ideal, with their translation, rigid rotation, symmetry number and spin. Calculated vibrations are r²SCAN+rVV10's harmonic ones, of the whole molecule and of the surface's light atoms that it engages. A small imaginary one counts as real, and any under 50 cm⁻¹ is raised to that. Every site is taken to cover 0.2 nm², to match the calculated one, to ignore its neighbours and to trap each molecule that strikes it while it's empty. Desorption follows from that by detailed balance. “At once” marks a constant over kT/h, about 10¹³ s⁻¹, where this theory fails and no spread is given. A reaction's rate is how fast an unreacted site is converted for good, if that were its only reaction. A layer's group that leaves as a molecule counts as lost only once it's in the gas. The rate includes the wait for a molecule, so it can't exceed the collisions, and methods that all reach that limit may still differ on the barrier. Tunnelling, other conformers and a weakly bound molecule's free gliding are left out, so the spread isn't the whole error. These are single steps on an ideal face, and not rates of growth.", "celsius": [150, 250, 350, 450], "gas_pressure_Pa": 10, "log10_collisions_with_a_site_per_second": [4.8, 4.7, 4.7, 4.7], "the_whole_molecule": {"vibrations": "calculated", "entropy_of_adsorption_J_per_mol_K_at_250_C_and_1_bar": -84, "desorption": {"log10_prefactor_per_second_at_250_C": 12.9, "arrhenius_activation_energy_eV_at_250_C": {"r²SCAN+rVV10": 0.04, "optB88-vdW": 0.03}, "log10_rate_constant_per_second": {"r²SCAN+rVV10": [12.4, 12.5, 12.5, 12.5], "rev-vdW-DF2": ["at once", 13.0, 13.0, 12.9], "optB88-vdW": [12.5, 12.6, 12.7, 12.7], "spread": [null, 0.5, 0.5, 0.4]}}, "log10_share_of_sites_taken_if_it_did_not_react": {"r²SCAN+rVV10": [-7.6, -7.8, -7.8, -7.9], "rev-vdW-DF2": [-8.3, -8.3, -8.3, -8.3], "optB88-vdW": [-7.8, -7.9, -8.0, -8.0], "spread": [0.7, 0.5, 0.5, 0.4]}}, "reactions": [{"equation": "C₄H₁₀O₃P* + H₂O → BuPO₃H₂ + OH*", "vibrations": "calculated", "over_its_transition_state_from_the_bound_molecule": {"log10_prefactor_per_second_at_250_C": 8.9, "arrhenius_activation_energy_eV_at_250_C": {"r²SCAN+rVV10": 0.25, "rev-vdW-DF2": 0.4, "optB88-vdW": 0.37}, "log10_rate_constant_per_second": {"r²SCAN+rVV10": [5.9, 6.5, 6.9, 7.2], "rev-vdW-DF2": [4.2, 5.1, 5.7, 6.1], "optB88-vdW": [4.5, 5.4, 5.9, 6.3], "spread": [1.7, 1.4, 1.2, 1.1]}}, "log10_chance_that_a_colliding_molecule_reacts_before_it_leaves": {"r²SCAN+rVV10": [-25.7, -19.8, -15.8, -12.9], "rev-vdW-DF2": [-23.9, -18.4, -14.6, -11.9], "optB88-vdW": [-27.2, -21.1, -16.8, -13.8], "spread": [3.3, 2.7, 2.2, 1.9]}, "log10_rate_per_site_per_second": {"r²SCAN+rVV10": [-20.9, -15.1, -11.1, -8.2], "rev-vdW-DF2": [-19.2, -13.7, -9.9, -7.2], "optB88-vdW": [-22.5, -16.3, -12.1, -9.1], "spread": [3.3, 2.6, 2.2, 1.9]}}]}, "notes_on_the_results": {"doubts": ["At the end of the path of C₄H₁₀O₃P* + H₂O → BuPO₃H₂ + OH*, what should leave has given a proton back to the co-reactant. So that state isn't the equation's products, and no energy is given for those on the surface."]}, "run_times": ["r²SCAN+rVV10 relaxation, with the learned potential PET-MAD choosing the steps, 8 runs (224 to 243 atoms): 1,034 to 6,795 s each on 32 vCPUs (AMD EPYC, Intel Xeon).", "r²SCAN+rVV10 single point, with a search for lower electronic states, 10 runs (224 to 243 atoms): 2,133 to 6,707 s each on 32 vCPUs (AMD EPYC, Intel Xeon).", "r²SCAN+rVV10 relaxation of a molecule in the DFT code, with the learned potential PET-MAD choosing the steps, 2 runs (3 to 19 atoms): 14 to 43 s each on 8 vCPUs (AMD EPYC).", "r²SCAN+rVV10 single point of a molecule in the DFT code, with a search for lower electronic states, 2 runs (3 to 19 atoms): 15 to 44 s each on 8 vCPUs (AMD EPYC).", "search for the step's paths with the learned potential PET-MAD and D3(BJ) (243 atoms): 8,066 s on 32 vCPUs (Intel Xeon).", "r²SCAN+rVV10 search for saddles and their ends in the DFT code, with the learned potential PET-MAD choosing the steps (243 atoms): 11,820 s on 32 vCPUs (AMD EPYC).", "anneals by molecular dynamics, and relaxations with a learned potential, and not DFT (224 atoms): 78 s on one shared H100.", "rev-vdW-DF2 single point of a molecule in the DFT code, with a search for lower electronic states, 2 runs (3 to 19 atoms): 9 to 35 s each on 8 vCPUs (AMD EPYC).", "optB88-vdW single point of a molecule in the DFT code, with a search for lower electronic states, 2 runs (3 to 19 atoms): 16 to 35 s each on 8 vCPUs (AMD EPYC).", "RPBE single point of a molecule in the DFT code, with a search for lower electronic states, 2 runs (3 to 19 atoms): 6 to 22 s each on 8 vCPUs (AMD EPYC).", "rev-vdW-DF2 single point, with a search for lower electronic states (240 atoms): 961 s on 32 vCPUs (Intel Xeon).", "optB88-vdW single point, with a search for lower electronic states (240 atoms): 853 s on 32 vCPUs (Intel Xeon).", "RPBE single point, with a search for lower electronic states (240 atoms): 844 s on 32 vCPUs (AMD EPYC).", "rev-vdW-DF2 single points on 4 structures in the DFT code, with a search for lower electronic states (243 atoms): 2,643 s on 32 vCPUs (AMD EPYC).", "optB88-vdW single points on 4 structures in the DFT code, with a search for lower electronic states (243 atoms): 5,683 s on 32 vCPUs (Intel Xeon).", "RPBE single points on 4 structures in the DFT code, with a search for lower electronic states (243 atoms): 3,782 s on 32 vCPUs (AMD EPYC).", "r²SCAN+rVV10 force constants by finite differences in the DFT code, 12 runs (224 to 243 atoms): 1,573 to 9,272 s each on 32 vCPUs (AMD EPYC, Intel Xeon).", "r²SCAN+rVV10 force constants by finite differences in the DFT code, 2 runs (3 to 19 atoms): 57 to 1,227 s each on 8 vCPUs (AMD EPYC, Intel Xeon)."]}